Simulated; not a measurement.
{"formula": "CoAuSe2", "space_group": "R-3m", "property": "relaxed structure and formation energy", "method": {"name": "r²SCAN", "program": "our DFT code", "known_error": "On compounds other than oxides and halides in our tests, it missed measured formation enthalpies by 0.06 eV per atom and volumes by 1.6% on average. Its competing phases and elements may have used one too. Put on one zero, their energies agreed within 0.13 meV per atom in nine of ten, but about one magnetic run in fifty ended in another state."}, "notes": ["A learned potential took the relaxation's first steps, and DFT finished it. No distortion of lower symmetry was looked for, except any that an order of spins or orbitals brings, so the crystal may be unstable against one.", "The values with spin–orbit coupling rest on a further run, with no atom moved. All the others leave it out. In our tests on six compounds, our DFT code and VASP differed by 0.01 eV per atom on average in the coupling's effect on the formation energy.", "The hull is built from a list of measured and predicted phases of these elements, in the same method. Most of those were relaxed by a learned potential and then loosely by DFT, which in a few left the potential's cell as it was.", "In our tests the cohesive energies of 22 transition metals missed by 0.4 eV per atom on average, and a compound carries its elements' errors in proportion.", "The formation energy is relative to ferromagnetic fcc Co (lower in r²SCAN than its usual form), fcc Au and trigonal Se."], "caution": "Some of these results are doubtful; see the notes after them.", "values": {"formation_energy_eV_per_atom": -0.261, "energy_above_hull_meV_per_atom": 0, "cohesive_energy_eV_per_atom": 3.56, "band_gap_eV": 0.0, "states_at_fermi_level_per_eV_per_atom": 0.05, "unenhanced_sommerfeld_coefficient_mJ_per_K2_per_mol_of_atoms": 0.11, "density_g_per_cm3": 8.71, "volume_Å3_per_atom": 19.71, "magnetic_order": "none", "formation_energy_with_spin_orbit_eV_per_atom": -0.25, "band_gap_with_spin_orbit_eV": 0.0, "states_at_fermi_level_with_spin_orbit_per_eV_per_atom": 0.08, "dimensions_of_bonding": 3, "is_polar": false, "nearest_neighbours_Å": {"Co–Se": 2.37, "Au–Se": 2.43}, "neighbours": {"Co": "6 Se at 2.37 Å [CoSe₆ octahedron, angles 83 to 97°]", "Au": "2 Se at 2.43 Å (180° apart)", "Se": "3 Co at 2.37 Å and 1 Au at 2.43 Å"}, "shortest_distances_of_other_pairs_Å": {"Co–Co": 3.54, "Au–Au": 3.54}, "lowest_mixture_of_other_formulas": [{"formula": "CoSe2", "space_group": "Pnnm", "share_of_atoms": 0.75, "formation_energy_eV_per_atom": -0.335, "structure_is_from": "the Materials Project"}, {"formula": "Au", "share_of_atoms": 0.25}], "energy_above_that_mixture_meV_per_atom": -10}, "structure": {"cell": {"a": 3.539, "c": 21.808}, "sites": [["Co", "3a", 0, 0, 0], ["Au", "3b", 0, 0, 0.5], ["Se", "6c", 0, 0, 0.3885]], "relaxed_in": "r²SCAN", "before_relaxation": {"source": "a calculated one, made by putting other elements into a structure from the Materials Project or the Crystallography Open Database and relaxing it with the learned potential PET-OMat", "space_group": "R-3m", "cell": {"a": 3.566, "c": 21.954}, "sites": [["Co", "3a", 0, 0, 0], ["Au", "3b", 0, 0, 0.5], ["Se", "6c", 0, 0, 0.3879]]}}, "notes_on_the_results": {"notes": ["The states at the Fermi level are averaged over about 0.1 eV. Its bands overlap so little that this average may be what gives it most of them, so they and the Sommerfeld coefficient are only rough.", "Through its 6 Se, Co shares edges with 6 Co. That count leaves out Au.", "Another structure of this formula, one from Alexandria in space group P2_1/m, is level with the crystal, and has nearly the same volume.", "No lower state came from starting with parallel or opposed spins.", "Any gap is under 0.05 eV, as the valence and conduction bands touch or nearly do. They are at most 0.01 eV apart.", "With spin–orbit coupling it has no gap, as the valence and conduction bands overlap by at least 0.18 eV.", "Its bands, in r²SCAN, touch or overlap only slightly, and that functional can close a real gap."]}, "run_times": {"relaxation_and_ground_state": ["The learned potential PET-OMat, first guess at the structure, which DFT may not use (4 atoms): 14 s on 4 vCPUs (AMD EPYC).", "Our DFT code, r²SCAN single point, 11 runs: from 8 s (4 atoms, 400 k-points, light settings) to 30 s (8 atoms, 200 k-points, spin-polarised, light settings) on 4 vCPUs (AMD EPYC), summing to 3.0 min.", "Our DFT code, r²SCAN single point (8 atoms, 216 k-points, spin-polarised, light settings): 10 s on 16 vCPUs (AMD EPYC).", "Our DFT code, r²SCAN relaxation, 2 runs (4 atoms): 10 s (256 k-points, 6 steps) and 10 s (578 k-points, 2 steps) on 4 vCPUs (AMD EPYC).", "Our DFT code, r²SCAN relaxation (4 atoms, 2,700 k-points, 2 steps): 8 s on 16 vCPUs (AMD EPYC).", "Our DFT code, r²SCAN single point with band energies, 2 runs (4 atoms, 722 k-points): 9 s (bands at 14 k-points) and 17 s (bands at 269 k-points) on 4 vCPUs (AMD EPYC).", "Our DFT code, r²SCAN single point with band energies (4 atoms, 722 k-points, bands at 1,012 k-points): 15 s on 16 vCPUs (AMD EPYC).", "Our DFT code, r²SCAN single point with density of states (4 atoms, 2,048 k-points): 20 s on 4 vCPUs (AMD EPYC).", "Our DFT code, r²SCAN+SOC single point with density of states (4 atoms, 2,048 k-points): 25 s on 16 vCPUs (AMD EPYC).", "Our DFT code, r²SCAN+SOC single point with band energies (4 atoms, 2,048 k-points, bands at 11 k-points): 16 s on 16 vCPUs (AMD EPYC).", "Together these used 37 vCPU-minutes."]}}